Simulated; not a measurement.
{"formula": "BaSr2Al2P4", "space_group": "C2/m", "property": "spin–orbit splittings at the band edges", "method": {"name": "r²SCAN with spin–orbit coupling", "program": "dft", "known_error": "In our tests on 11 semiconductors with no atom heavier than tellurium, r²SCAN's split-off energies were typically 5% under the measured ones (in Carrier and Wei, arXiv:cond-mat/0403409), while its gaps are usually too narrow, and its spin splittings have had only one test against measurement (Sakano et al., arXiv:1205.3005)."}, "notes": ["The bands, and so the gap, were made self-consistent with spin–orbit coupling, with no atom moved.", "The crystal has an inversion, which with time reversal keeps every level twofold, so no band's spins are split.", "Coordinates of k are in the reciprocal axes of the conventional cell."], "caution": "The crystal's structure or ground state is in some doubt; see the notes after the results.", "values": {"r²SCAN_gap_without_the_coupling_eV": 0.68, "r²SCAN_gap_with_the_coupling_eV": 0.68, "valence_top_at": "near k = (1, 0.14, 0)", "conduction_bottom_at": "zone-boundary point k = (1, 0, 0)", "valence_spin_splitting_meV": 0, "valence_spin_splitting_coefficient_α_eV_Å": 0, "conduction_spin_splitting_meV": 0, "conduction_spin_splitting_coefficient_α_eV_Å": 0}, "structure": {"cell": {"a": 16.608, "b": 4.011, "c": 8.479, "beta": 119.95}, "sites": [["Ba", "2a", 0, 0, 0], ["Sr", "4i", 0.1148, 0, 0.6508], ["Al", "4i", 0.3286, 0, 0.6201], ["P", "4i", 0.2246, 0, 0.2893], ["P", "4i", 0.4813, 0, 0.689]], "relaxed_in": "r²SCAN+rVV10", "starting_structure": "a calculated one from the Alexandria database"}, "ground_state": {"method": "r²SCAN+rVV10", "program": "dft", "energy_above_hull_meV_per_atom": 120, "magnetic_order": "none"}, "notes_on_the_results": {"notes": ["Without the coupling, neither edge is a threefold level that lies clear of the other bands, so no split-off energy is given.", "The remaining notes are on the crystal's structure and ground state.", "At its size, the gap in r²SCAN+rVV10 is typically 20 to 40% too narrow, by our tests, and can be under half the real one."]}, "run_times": {"this_property": ["r²SCAN single point, 2 runs (9 atoms): 7 s (40 k-points) and 16 s (200 k-points) on 4 vCPUs (AMD EPYC).", "r²SCAN single point with band energies (9 atoms, 108 k-points, bands at 147 k-points): 9 s on 16 vCPUs (AMD EPYC).", "r²SCAN single point with band energies (9 atoms, 108 k-points, bands at 13 k-points): 10 s on 4 vCPUs (AMD EPYC).", "r²SCAN+SOC single point with band energies (9 atoms, 64 k-points, with a search for the band edges over many further k-points): 17 s on 16 vCPUs (AMD EPYC).", "Together these used 9.1 vCPU-minutes."]}}